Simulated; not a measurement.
{"formula": "La3Au3Bi4", "space_group": "I-43d", "property": "Seebeck coefficient against doping and temperature", "of": {"carriers": "holes"}, "method": {"name": "Boltzmann equation at a constant relaxation time, on r²SCAN's bands with spin–orbit coupling and without rVV10", "program": "The DFT code and BoltzTraP2 26.3.1", "known_error": "In our tests on 18 doped crystals with gaps under 1 eV in r²SCAN, it missed 76 measured coefficients by 24 μV/K in the median, and nine in ten by under 100."}, "notes": ["BoltzTraP2 interpolated the bands from 125 k-points that symmetry leaves distinct, and misses further points near the edges by about 2 meV.", "The undoped values hang on the gap, and the coefficient above all on the assumption that electrons and holes have the same relaxation time. At 300 K they hold only for a perfect crystal, since a real one's defects can outnumber so few carriers.", "Each mass is that of one parabolic band with as many holes and the same conductivity or Seebeck coefficient. Those are of the holes alone, and count the undoped crystal's own among them.", "While one sign of carrier conducts, the coefficient depends on how the relaxation time changes with energy, and not on its length. The second set of values has scattering in proportion to the density of states, which in doped crystals missed measurements by more, nearly always falling short, and sometimes had the wrong sign.", "The highest power factor is sought among the dopings of 10¹⁷ to 10²¹ per cm³ that give the coefficient the carriers' own sign, and leave the Fermi level within 0.5 eV of the gap.", "Doping only moves the Fermi level in the static crystal's bands, which is crude at 10²¹ per cm³. Phonon drag and polarons are left out, and whether the crystal can be so doped or so heated isn't calculated.", "The remaining notes are on the crystal's structure and ground state.", "The ground state's band edges weren't searched for again with spin–orbit coupling, so its gap with that may be too wide. The ground state's two gaps alone don't show whether spin–orbit coupling has inverted the bands.", "Without spin–orbit coupling, the gap in r²SCAN+rVV10 of a compound of Pb, Bi or Po can be far wider than the real one, as it is in PbTe and Bi₂Te₃.", "With spin–orbit coupling a gap in r²SCAN+rVV10 is usually too narrow, unless the bands are inverted, so it needn't be nearer the real one than the gap without."], "caution": "Some of these results are doubtful; see the notes after them.", "values": {"net_doping_per_cm3": [1e+18, 1e+19, 1e+20, 1e+21], "seebeck_coefficient_microvolt_per_K": {"300 K": [613, 431, 240, 77], "600 K": [-244, 51, 299, 117], "900 K": [-183, -155, 134, 142]}, "seebeck_coefficient_with_scattering_by_density_of_states_microvolt_per_K": {"300 K": [474, 379, 193, 67], "600 K": [-328, -268, 229, 106], "900 K": [-219, -218, -83, 125]}, "conductivity_over_relaxation_time_1e18_per_ohm_m_s": {"300 K": [0.021, 0.2, 2.0, 17], "600 K": [0.44, 0.36, 1.7, 15], "900 K": [2.3, 2.2, 2.2, 13]}, "undoped_seebeck_coefficient_microvolt_per_K": {"300 K": -475, "600 K": -269, "900 K": -186}, "undoped_seebeck_coefficient_with_scattering_by_density_of_states_microvolt_per_K": {"300 K": -631, "600 K": -327, "900 K": -219}, "undoped_conductivity_over_relaxation_time_1e18_per_ohm_m_s": {"300 K": 0.0055, "600 K": 0.47, "900 K": 2.3}, "undoped_carriers_of_each_sign_per_cm3": {"300 K": 4.2e+16, "600 K": 4.8e+18, "900 K": 3.3e+19}, "fermi_level_below_the_valence_band_top_eV": {"300 K": [-0.13, -0.07, 0.0, 0.1], "600 K": [-0.23, -0.18, -0.07, 0.09], "900 K": [-0.24, -0.23, -0.14, 0.06]}, "conductivity_mass_in_electron_masses": {"300 K": [1.4, 1.4, 1.4, 1.7], "600 K": [1.6, 1.6, 1.7, 1.9], "900 K": [1.9, 1.9, 1.9, 2.1]}, "seebeck_mass_in_electron_masses": {"300 K": [2.9, 2.9, 2.9, 2.7], "600 K": [2.6, 2.6, 2.6, 2.2], "900 K": [2.2, 2.2, 2.2, 1.9]}, "highest_power_factor_over_relaxation_time_1e10_W_per_m_K2_s": {"300 K": 14, "600 K": 24, "900 K": 28}, "doping_at_that_power_factor_per_cm3": {"300 K": 4e+20, "600 K": 5e+20, "900 K": 7e+20}, "seebeck_coefficient_at_that_power_factor_microvolt_per_K": {"300 K": 144, "600 K": 177, "900 K": 166}, "gap_of_these_bands_eV": 0.37}, "structure": {"cell": {"a": 10.334}, "sites": [["La", "12a", 0.375, 0, 0.25], ["Au", "12b", 0.875, 0, 0.25], ["Bi", "16c", 0.0874, 0.0874, 0.0874]], "relaxed_in": "r²SCAN+rVV10", "starting_structure": "a calculated one from the Materials Project"}, "ground_state": {"method": "r²SCAN+rVV10", "program": "dft", "energy_above_hull_meV_per_atom": 0, "magnetic_order": "none"}, "notes_on_the_results": {"notes": ["The undoped crystal's own electrons and holes change the coefficient by 10 μV/K or more up to 10¹⁸ per cm³ at 300 K, up to 10²⁰ at 600 K and up to 10²⁰ at 900 K, and the second set's often at heavier doping and lower temperature too. Those values, of which some even have their sign reversed, hang on the gap, and on giving electrons and holes the same relaxation time. r²SCAN usually makes a gap too narrow. HSE06 gives these bands a gap of 0.49 eV.", "The bands have a gap of 0.37 eV, against a gap of 0.60 eV without spin–orbit coupling. r²SCAN puts empty f bands too low and filled ones too high, so these results would be unreliable if the narrow f bands of La lay near a band edge, which this calculation doesn't tell.", "Within 0.3 eV of their top, the valence bands have maxima at a point near k = (0.33, 0.04, 0.04) (6 valleys). Here k is in the reciprocal axes of the conventional cell. Valleys with a barrier of under 15 meV between them count as one."]}, "run_times": {"this_property": ["r²SCAN single point, 2 runs (20 atoms): 20 s (3×3×3 k-mesh) and 44 s (5×5×5 k-mesh) on 4 vCPUs (AMD EPYC).", "r²SCAN single point with band energies, 2 runs (20 atoms, 4×4×4 k-mesh): 18 s (bands at 20 k-points) and 32 s (bands at 28 k-points) on 16 vCPUs (AMD EPYC).", "r²SCAN single point with band energies (20 atoms, 4×4×4 k-mesh, bands at 12 k-points): 56 s on 4 vCPUs (AMD EPYC).", "r²SCAN+SOC single point with band energies, 3 runs (20 atoms, 32 k-points): from 50 s (bands at 10 k-points) to 8.5 min (bands at 65 k-points) on 16 vCPUs, summing to 13 min.", "BoltzTraP2, band interpolation and Boltzmann transport (20 atoms, 36 bands, 125 irreducible k-points): 5 s on 4 vCPUs (Intel Xeon).", "BoltzTraP2, band interpolation and search for valleys (20 atoms, 36 bands, 125 irreducible k-points): 2 s on 4 vCPUs (Intel Xeon).", "Together these used 3.8 vCPU-hours."]}}